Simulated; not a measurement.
{"formula": "SrCaRh4", "space_group": "F-43m", "property": "band gap", "method": {"name": "HSE06, without phonons or spin–orbit coupling", "program": "dft", "known_error": "In our tests HSE06 closed several narrow gaps, of up to 0.3 eV, and an optical one of 0.75 eV. A zero can also be false where the real crystal has a lower symmetry."}, "values": {"band_gap_eV": 0.0}, "structure": {"cell": {"a": 7.6}, "sites": [["Sr", "4a", 0, 0, 0], ["Ca", "4c", 0.25, 0.25, 0.25], ["Rh", "16e", 0.6247, 0.6247, 0.6247]], "relaxed_in": "r²SCAN", "starting_structure": "a calculated one from the Alexandria database"}, "ground_state": {"method": "r²SCAN", "program": "dft", "energy_above_hull_meV_per_atom": 18, "band_gap_eV": 0.0, "magnetic_order": "none"}, "run_times": {"this_property": ["HSE06 single point with band energies (6 atoms, 5×5×5 k-mesh, bands at 4 k-points): 16 s on 16 vCPUs (AMD EPYC)."]}}